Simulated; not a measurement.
{"material": "amorphous Ta₆₇Bi₂₁Al₆W₆ oxide", "family": "optical oxide films and glasses", "design": {"base": "Ta", "second": "Al", "second_percent": 6, "third": "W", "third_percent": 6, "fourth": "Bi", "fourth_percent": 21}, "nominal_atomic_percent": {"Al": 1.84, "Bi": 6.44, "O": 69.33, "Ta": 20.55, "W": 1.84}, "method": "One cell of this glass, which learned potentials quenched from the melt and DFT then relaxed. One cell's values scatter about the glass's. Springs kept the hot anions from pairing. So fast a quench leaves more disorder than a real glass has, and the composition may really crystallise or unmix. VASP then calculated the cells in r²SCAN+rVV10 at one k-point, without spin. A cell counts as relaxed if no force is over 0.15 eV/Å. A learned potential proposes how the ions follow a strain or a field, and directions in which it slides are pinned. That can leave one cell's modulus a fifth too high. The moduli are Voigt's averages, an upper bound. Neighbours are counted within 1.32 times the cation's usual distance to its three nearest anions, and their means are over the cations. The mean bond length averages each kind of bond's median. The formation energy is from the elements' crystals and molecules, whose runs had their own cutoff and k-meshes, with no correction. The electrons' responses are plain r²SCAN's. ε∞ and the Born charges are from our DFT code, by perturbation theory on a 3×3×3 mesh, and the ions' part of κ from its r²SCAN+rVV10 forces at one k-point. For the charges and the ions' part, our DFT code first relaxed each cell's atoms and volume again, in r²SCAN+rVV10. ε∞, the other values and any relaxed structure shown are of the cells as VASP had relaxed them. The spectrum is VASP's, of independent electrons on a 2×2×2 mesh, with the empty bands raised by HSE06's shift. Tauc's line is fitted where α is 30,000 to 200,000 per cm, and no gap is given where it ends well below the cells' lowest transitions. The index is at 633 nm, from our DFT code's ε∞, with that spectrum's dispersion.", "check_against_measurements": {"summary": "Against measurements on dense films and bulk glasses of oxides and oxynitrides, this method's mean error, and its root-mean-square error in a change, were: density 1% low and 5% (45 cases); Young's modulus 18% low and 21% (29 cases); index 1% high and 3% (34 cases); dielectric constant κ 3% low and 37% (76 cases); Tauc gap 13% low and 23% (31 cases, and 1 with no value). Over amorphous materials of all sorts, they were 1% high and 2% for 50 bond lengths, and 1% high and 13% for 53 coordination numbers. No formation energy or thermal conductivity was compared. Those cases had ε∞, the Born charges and the forces from VASP, so the index and κ with our DFT code's haven't been compared with measurements.", "properties": {"density": {"bar": "met", "least_change_taken_as_resolved": "12%"}, "Young's modulus": {"bar": "missed, with an error in a change of 21% (23% among films), against a bar of 11% and 64% for predicting no change", "least_change_taken_as_resolved": "26%"}, "refractive index": {"bar": "missed, with an error in a change of 4.1% among films, against a bar of 3.5% and 19% for predicting no change", "least_change_taken_as_resolved": "7%"}, "dielectric constant κ": {"bar": "missed, with an error in a change of 37% (45% among films), against a bar of 15% and 90% for predicting no change", "least_change_taken_as_resolved": "57%"}, "Tauc gap": {"bar": "missed, with an error in a change of 23%, against a bar of 9% and 39% for predicting no change", "least_change_taken_as_resolved": "26%"}, "mean bond length": {"bar": "missed, with an error in a change of 2.7% among films, against a bar of 2% and 22% for predicting no change", "least_change_taken_as_resolved": "4%"}, "mean coordination number": {"bar": "missed, with an error in a change of 13% (15% among films), against a bar of 10% and 69% for predicting no change", "least_change_taken_as_resolved": "17%"}}}, "atoms_in_the_cell": {"Al": 2, "Bi": 7, "O": 69, "Ta": 21, "W": 1}, "density_g_per_cm3": 7.657, "mean_coordination": 5.677, "mean_bond_length_angstrom": 2.042, "formation_energy_ev_per_atom": -2.72, "static_dielectric_constant": 21.686, "refractive_index": 2.152, "tauc_gap_ev": 4.204, "electronic_dielectric_constant": 4.421, "hse06_gap_between_levels_at_gamma_ev": 4.263, "failures": ["It gave no elastic constants. They came out unstable, which this method's noise can cause."], "structure_from_the_learned_potential": {"cubic_cell_side_angstrom": 11.386, "positions_angstrom": {"Al": [[4.289, 8.371, 8.899], [10.945, 6.347, 4.1]], "Bi": [[8.648, 0.317, 4.699], [6.394, 11.184, 11.182], [2.817, 2.11, 6.191], [3.349, 1.887, 10.683], [0.572, 9.192, 1.951], [7.746, 4.921, 3.065], [0.647, 4.246, 8.862]], "O": [[3.44, 3.846, 5.108], [5.565, 8.964, 7.854], [10.546, 4.48, 1.316], [1.809, 5.982, 8.356], [10.671, 5.862, 10.058], [11.19, 7.466, 7.249], [3.882, 6.298, 3.353], [1.724, 4.468, 2.917], [6.086, 3.199, 9.847], [2.031, 9.635, 10.842], [6.531, 6.644, 2.328], [11.105, 9.983, 9.427], [10.367, 9.841, 6.198], [11.192, 2.233, 0.305], [7.031, 0.219, 7.511], [1.698, 8.946, 5.75], [8.921, 6.396, 1.27], [3.186, 6.386, 6.255], [3.993, 4.271, 9.513], [1.069, 6.282, 5.05], [2.3, 2.197, 1.409], [5.38, 5.025, 7.023], [1.229, 5.547, 0.554], [0.644, 0.112, 1.708], [4.298, 5.227, 0.638], [8.412, 7.396, 10.287], [7.83, 9.202, 6.151], [7.498, 5.21, 5.163], [10.629, 8.176, 11.381], [4.402, 6.611, 9.041], [8.959, 2.506, 4.663], [5.996, 3.718, 3.274], [11.317, 2.407, 2.834], [6.807, 4.546, 0.406], [7.237, 3.07, 7.328], [0.675, 3.17, 5.658], [3.991, 1.399, 3.321], [0.05, 9.643, 3.878], [8.881, 3.993, 10.248], [1.845, 0.339, 4.282], [5.198, 8.716, 1.484], [2.461, 3.634, 7.639], [7.522, 10.011, 9.793], [3.761, 0.075, 0.825], [6.827, 0.854, 3.567], [8.67, 2.153, 1.195], [1.994, 0.666, 9.607], [9.266, 4.659, 7.727], [5.971, 1.963, 0.908], [9.743, 11.001, 11.349], [8.271, 6.78, 7.42], [2.964, 7.684, 1.045], [7.627, 1.319, 10.076], [11.298, 6.988, 2.496], [5.151, 0.621, 9.648], [9.06, 9.037, 8.388], [2.651, 9.953, 2.382], [6.965, 5.454, 9.104], [1.34, 11.024, 7.219], [2.567, 8.695, 8.296], [9.459, 0.116, 2.797], [1.64, 3.533, 10.597], [4.589, 9.341, 10.33], [10.379, 4.657, 4.135], [10.853, 0.906, 5.163], [5.858, 6.956, 11.168], [4.689, 1.994, 7.382], [8.142, 9.165, 0.735], [9.709, 7.276, 4.891]], "Ta": [[7.492, 7.453, 0.71], [0.923, 3.635, 1.083], [6.203, 1.793, 8.39], [9.455, 8.131, 6.52], [9.43, 9.295, 10.359], [5.671, 1.987, 2.76], [7.666, 2.92, 11.178], [8.917, 5.674, 9.25], [4.558, 6.817, 1.629], [3.605, 9.491, 0.562], [5.467, 5.119, 10.413], [7.215, 9.775, 7.855], [10.215, 0.896, 1.245], [10.899, 6.257, 0.694], [7.305, 4.938, 6.948], [3.672, 5.204, 7.841], [0.536, 10.627, 5.427], [1.648, 7.488, 6.843], [2.612, 5.281, 4.297], [2.423, 0.502, 2.484], [1.472, 10.341, 9.065]], "W": [[10.754, 2.873, 4.469]]}}, "structure_relaxed_by_dft": {"cubic_cell_side_angstrom": 11.272, "positions_angstrom": {"Al": [[4.223, 8.195, 8.831], [10.866, 6.335, 4.021]], "Bi": [[8.502, 0.316, 4.66], [6.269, 11.098, 11.067], [2.757, 1.846, 6.156], [3.359, 2.076, 10.485], [0.352, 9.23, 1.931], [7.764, 4.778, 2.947], [0.534, 3.953, 8.734]], "O": [[3.31, 3.994, 5.575], [5.435, 8.84, 7.749], [10.445, 4.472, 1.345], [1.732, 5.65, 8.038], [10.635, 5.761, 9.957], [11.052, 7.375, 7.227], [3.899, 6.198, 3.36], [1.787, 4.352, 3.018], [6.011, 3.202, 9.717], [1.961, 9.588, 10.802], [6.482, 6.509, 2.297], [10.976, 9.965, 9.281], [10.248, 9.818, 6.263], [11.071, 2.278, 0.259], [6.979, 0.197, 7.362], [1.657, 8.893, 5.74], [8.898, 6.431, 1.377], [3.236, 6.447, 6.229], [3.912, 4.164, 9.311], [1.081, 6.289, 4.999], [2.337, 2.196, 1.382], [5.378, 4.967, 6.927], [1.287, 5.495, 0.634], [0.642, 0.226, 1.689], [4.304, 5.046, 0.584], [8.335, 7.296, 10.2], [7.734, 9.106, 6.033], [7.477, 5.199, 5.024], [10.548, 8.101, 11.183], [4.327, 6.43, 8.89], [8.812, 2.521, 4.572], [5.922, 3.653, 3.254], [11.197, 2.414, 2.807], [6.851, 4.62, 0.323], [7.273, 3.038, 7.236], [0.671, 3.132, 5.656], [3.856, 1.506, 3.42], [11.21, 9.567, 3.918], [8.866, 3.901, 10.046], [1.798, 0.305, 4.255], [5.189, 8.577, 1.5], [2.376, 3.173, 7.792], [7.39, 9.876, 9.683], [3.859, 0.013, 1.037], [6.689, 0.782, 3.462], [8.557, 2.214, 1.228], [1.935, 0.732, 9.605], [9.316, 4.654, 7.564], [5.88, 2.009, 0.839], [9.629, 10.945, 11.215], [8.169, 6.718, 7.294], [2.965, 7.524, 1.025], [7.555, 1.315, 9.929], [0.027, 6.988, 2.45], [5.068, 0.624, 9.483], [8.944, 8.915, 8.298], [2.463, 9.776, 2.359], [6.954, 5.394, 8.967], [1.471, 11.061, 7.149], [2.491, 8.567, 8.289], [9.374, 0.103, 2.759], [1.65, 3.545, 10.516], [4.473, 9.227, 10.238], [10.292, 4.659, 4.099], [10.693, 0.944, 5.151], [5.758, 6.903, 11.024], [4.7, 2.01, 7.236], [8.07, 9.1, 0.735], [9.635, 7.282, 4.772]], "Ta": [[7.412, 7.384, 0.711], [0.944, 3.609, 1.121], [6.213, 1.778, 8.262], [9.375, 8.075, 6.426], [9.319, 9.233, 10.232], [5.54, 1.958, 2.7], [7.587, 2.944, 11.032], [8.897, 5.615, 9.103], [4.55, 6.637, 1.599], [3.566, 9.34, 0.643], [5.376, 5.123, 10.161], [7.093, 9.637, 7.75], [10.085, 0.964, 1.229], [10.833, 6.213, 0.671], [7.265, 4.915, 6.808], [3.544, 4.876, 7.543], [0.522, 10.542, 5.414], [1.638, 7.422, 6.828], [2.616, 5.279, 4.366], [2.422, 0.499, 2.448], [1.483, 10.299, 9.047]], "W": [[10.628, 2.86, 4.459]]}}, "run_times": ["r²SCAN response to a field in our DFT code, 8 runs (98 to 100 atoms): 42 to 51 s each on one H100.", "r²SCAN+rVV10 relaxation in our DFT code, 4 runs (98 to 100 atoms): 71 to 258 s each on 8 vCPUs (AMD EPYC, Intel Xeon).", "r²SCAN+rVV10 force constants in our DFT code, along moves proposed by the learned potential PET-MAD-S 1.6, 4 runs (98 to 100 atoms): 147 to 359 s each on 8 vCPUs (AMD EPYC, Intel Xeon)."]}